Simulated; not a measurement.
{"formula": "WRh5", "space_group": "Cmmm", "property": "electric field gradients and quadrupole couplings", "method": {"name": "r²SCAN", "program": "dft", "known_error": "In our tests on 74 crystals, 83 quadrupole couplings of various elements lay typically 10% from the measured ones, and within 25% four times in five, though small ones can be far off."}, "notes": ["The gradients are for atoms at rest. Vzz is the tensor's principal value of largest size. A site's number counts its element's sites in the structure's order.", "Spin–orbit coupling is left out, which can move the gradients at and beside W. In our tests it moved some heavy elements' by next to nothing, and Bi's in Bi₂Se₃ by over half.", "We haven't compared a gradient at W with measurement, so the known error doesn't cover it."], "caution": "Some of these results are doubtful; see the notes after them.", "structure": {"cell": {"a": 3.832, "b": 11.38, "c": 3.854}, "sites": [["W", "2a", 0, 0, 0], ["Rh", "2c", 0.5, 0, 0.5], ["Rh", "4i", 0, 0.3402, 0], ["Rh", "4j", 0, 0.1651, 0.5]], "relaxed_in": "r²SCAN", "starting_structure": "a calculated one from the Alexandria database"}, "values": {"sites": {"W": {"Vzz_1e21_V_per_m2": 5.34, "asymmetry": 0.66}, "Rh1": {"Vzz_1e21_V_per_m2": -2.17, "asymmetry": 0.33, "Vzz_axis": "along b"}, "Rh2": {"Vzz_1e21_V_per_m2": 1.97, "asymmetry": 0.96, "Vzz_axis": "along b"}, "Rh3": {"Vzz_1e21_V_per_m2": -1.0, "asymmetry": 0.72, "Vzz_axis": "along a"}}}, "ground_state": {"method": "r²SCAN", "program": "dft", "energy_above_hull_meV_per_atom": 0, "magnetic_order": "none"}, "notes_on_the_results": {"notes": ["By Löwdin's projections, Rh1's d orbitals hold 8.17 electrons, and dxy + dx²−y² − (dxz + dyz)/2 − dz² is +0.01, with z along the axis of Vzz; Rh2's d orbitals hold 8.20 electrons, and dxy + dx²−y² − (dxz + dyz)/2 − dz² is −0.01, with z along the axis of Vzz; Rh3's d orbitals hold 8.20 electrons, and dxy + dx²−y² − (dxz + dyz)/2 − dz² is +0.01, with z along the axis of Vzz. These counts move charge from anions to cations, so they compare only between sites with like neighbours, and to about 0.03 electron. A positive imbalance makes Vzz more positive, but uneven p orbitals, which aren't counted, often outweigh it.", "At W, a coarser mesh of k-points may change the gradient by up to a quarter, or by 0.04 × 10²¹ V/m² where it is small.", "Where the asymmetry is near 1, Vzz's sign and axis say little."]}, "run_times": {"this_property": ["r²SCAN single point with electric field gradients (6 atoms, 4,500 k-points): 17 s on 16 vCPUs (AMD EPYC).", "r²SCAN single point with electric field gradients (6 atoms, 2,112 k-points): 30 s on 4 vCPUs (AMD EPYC).", "r²SCAN single point (6 atoms, 972 k-points): 17 s on 4 vCPUs (AMD EPYC).", "Together these used 7.7 vCPU-minutes."]}}